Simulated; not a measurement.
{"formula": "Pt2TiS6", "space_group": "C2/m", "property": "spin–orbit splittings at the band edges", "method": {"name": "r²SCAN with spin–orbit coupling", "program": "dft", "known_error": "In our tests on 11 semiconductors with no atom heavier than tellurium, r²SCAN's split-off energies were typically 5% under the measured ones (in Carrier and Wei, arXiv:cond-mat/0403409), while its gaps are usually too narrow, and its spin splittings have had only one test against measurement (Sakano et al., arXiv:1205.3005)."}, "notes": ["The bands, and so the gap, were made self-consistent with spin–orbit coupling, with no atom moved.", "The crystal has an inversion, which with time reversal keeps every level twofold, so no band's spins are split.", "Coordinates of k are in the reciprocal axes of the conventional cell."], "caution": "The crystal's structure or ground state is in some doubt; see the notes after the results.", "values": {"r²SCAN_gap_without_the_coupling_eV": 0.74, "r²SCAN_gap_with_the_coupling_eV": 0.71, "valence_top_at": "zone-boundary point k = (1, 0, 0)", "conduction_bottom_at": "zone-boundary point k = (1, 0, 0)", "valence_spin_splitting_meV": 0, "valence_spin_splitting_coefficient_α_eV_Å": 0, "conduction_spin_splitting_meV": 0, "conduction_spin_splitting_coefficient_α_eV_Å": 0}, "structure": {"cell": {"a": 11.653, "b": 3.495, "c": 9.791, "beta": 116.66}, "sites": [["Pt", "4i", 0.3363, 0, 0.6705], ["Ti", "2a", 0, 0, 0], ["S", "4i", 0.0065, 0, 0.2525], ["S", "4i", 0.3187, 0, 0.4195], ["S", "4i", 0.3371, 0, 0.9175]], "relaxed_in": "r²SCAN+rVV10", "starting_structure": "a calculated one from the Alexandria database"}, "ground_state": {"method": "r²SCAN+rVV10", "program": "dft", "energy_above_hull_meV_per_atom": 49, "magnetic_order": "none"}, "notes_on_the_results": {"notes": ["Without the coupling, neither edge is a threefold level that lies clear of the other bands, so no split-off energy is given.", "The remaining notes are on the crystal's structure and ground state.", "At its size, the gap in r²SCAN+rVV10 is typically 20 to 40% too narrow, by our tests, and can be under half the real one."]}, "run_times": {"this_property": ["r²SCAN single point, 2 runs (9 atoms): 10 s (54 k-points) and 10 s (225 k-points) on 4 vCPUs (AMD EPYC).", "r²SCAN single point with band energies (9 atoms, 135 k-points, bands at 220 k-points): 11 s on 16 vCPUs (AMD EPYC).", "r²SCAN single point with band energies (9 atoms, 135 k-points, bands at 29 k-points): 11 s on 4 vCPUs (AMD EPYC).", "r²SCAN+SOC single point with band energies (9 atoms, 108 k-points, with a search for the band edges over many further k-points): 14 s on 16 vCPUs (AMD EPYC).", "Together these used 8.7 vCPU-minutes."]}}